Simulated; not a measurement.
{"formula": "WSe2", "space_group": "P-6m2", "property": "piezoelectric response", "method": {"name": "r²SCAN+rVV10, from the Berry phases and stresses of strained cells, the Born charges and the vibrations at Γ, at 0 K, with the response to a field in r²SCAN", "program": "dft", "known_error": "In our tests of r²SCAN on three crystals like wurtzite, d₃₃ was 2 to 20% from the measured one, and a soft crystal's coefficients, or those whose electrons' and atoms' parts largely cancel, can be much further off."}, "notes": ["The coefficients are the independent ones of one domain, in Voigt's notation, with x along a and y in the plane of a and b. e is for a held strain, and d for a free crystal. Both change sign in the inverted crystal.", "The values leave out spin–orbit coupling.", "The remaining notes are on the crystal's structure and ground state.", "The gap in r²SCAN+rVV10 is typically 20 to 30% too narrow, by our tests.", "With spin–orbit coupling a gap in r²SCAN+rVV10 is usually too narrow, so it needn't be nearer the real one than the gap without."], "caution": "Some of these results are doubtful; see the notes after them.", "structure": {"cell": {"a": 3.303, "c": 26.503}, "sites": [["W", "1a", 0, 0, 0], ["W", "1d", "1/3", "2/3", 0.5], ["W", "2g", 0, 0, 0.2517], ["Se", "2g", 0, 0, 0.4372], ["Se", "2h", "1/3", "2/3", 0.0628], ["Se", "2i", "2/3", "1/3", 0.1889], ["Se", "2i", "2/3", "1/3", 0.3145]], "relaxed_in": "r²SCAN+rVV10", "starting_structure": "a calculated one from the Open Quantum Materials Database"}, "values": {"largest_longitudinal_e_C_per_m2": 0.17, "largest_longitudinal_d_pC_per_N": 1.1, "largest_shear_d_pC_per_N": 2.2, "size_of_hydrostatic_d_pC_per_N": 0.0, "largest_longitudinal_g_mV_m_per_N": 8.5, "largest_thickness_coupling_k2_percent": 0.1, "largest_shear_thickness_coupling_k2_percent": 0.3, "largest_clamped_film_e31f_C_per_m2": 0.21, "largest_harvesting_figure_GPa": 0.34, "e_C_per_m2": {"e22": 0.17}, "d_pC_per_N": {"d22": 1.1}, "elastic_constants_GPa": {"C11": 201, "C12": 44.0, "C13": 13.5, "C33": 40.7, "C44": 9.6}}, "ground_state": {"method": "r²SCAN+rVV10", "program": "dft", "energy_above_hull_meV_per_atom": 5, "magnetic_order": "none"}, "notes_on_the_results": {"notes": ["The longitudinal e is largest in size along the lattice's [1 −1 0], at +0.17 C/m². Of that, +0.12 comes from the electrons with the atoms held, and +0.05 from the atoms' shifts.", "A plate's most nearly longitudinal thickness vibration has a coupling k² of up to 0.1%, with the plate's normal along the lattice's [1 −1 0]. Along it, the static permittivity with the cell held is 14.5, and the stiffness against stretching is 201 GPa. A shear thickness vibration's k² is up to 0.3%, with the normal along a. Its motion is along (x, y, z) = (0.00, 1.00, 0.00), with an e of 0.17 C/m² in size and a stiffness at zero field of 78.5 GPa. The static permittivity along that normal is 14.5.", "In a film that its substrate holds in the plane, the transverse coefficient e₃₁,f, which is the charge on its faces for a stretch in the plane, is up to 0.21 C/m² in size, with the film's normal along the lattice's [1 −1 0]. With that normal, e₃₁,f is −0.21 C/m² for a stretch along (x, y, z) = (0.50, 0.87, 0.00), against −0.01 for one across that. Of the −0.21, −0.15 comes from the electrons with the atoms held, and −0.06 from the atoms' shifts, which follow the vibration at 248 cm⁻¹ (54% Se and 46% W, by kinetic energy). The harvesting figure e₃₁,f²/ε is up to 0.34 GPa, with the normal along the lattice's [1 −1 0], where the film's relative permittivity is 14.5.", "In size, the largest longitudinal d is 1.1 pC/N, along the lattice's [1 −1 0]. The largest voltage coefficient g of a plate with electrodes on its faces, which is d over the free crystal's permittivity, both along its normal, is 8.5 mV m/N, along the lattice's [1 −1 0]. The largest shear coefficient of any cut is 2.2 pC/N in size, with the field along a, and the shear in a plane that contains the field. The crystal isn't polar, so an equal pressure on all sides gives no polarisation.", "The lowest vibration at Γ, at 11 cm⁻¹, is too near zero to tell whether the crystal would distort.", "The remaining notes are on the crystal's structure and ground state.", "The crystal lies 5 meV per atom above another structure of this formula, a measured one (COD 9012193) in space group P6_3/mmc."]}, "run_times": {"this_property": ["r²SCAN+rVV10 finite-difference Γ-point phonons with their ground state (12 atoms, 64 k-points): 52 s on 16 vCPUs (AMD EPYC).", "r²SCAN DFPT permittivity and Born charges with their ground state (12 atoms, 64 k-points, further k-points of its own for the field's response): 17 s on 16 vCPUs (AMD EPYC).", "r²SCAN+rVV10 single point with Berry-phase polarisation, 3 runs (12 atoms, 200 k-points): 25 to 39 s each on 4 vCPUs, summing to 90 s.", "r²SCAN+rVV10 single point with Berry-phase polarisation, 2 runs (12 atoms, 200 k-points): 11 to 21 s each on 16 vCPUs (AMD EPYC).", "Together these used 33 vCPU-minutes."]}}